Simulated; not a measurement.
{"formula": "Zr3O3N2", "space_group": "Cm", "property": "electronic permittivity and Born charges", "method": {"name": "HSE06 perturbation theory, with the ions held, on the structure from r²SCAN", "program": "dft", "known_error": "In our tests of HSE06 on 19 crystals without moments, the electronic permittivity was typically 2% from the measured one, and at worst 35% too low."}, "notes": ["The indices and the reflectance, at normal incidence, hold well below the gap and above the vibrations, and the polarisability is by Clausius and Mossotti's relation. A single permittivity is a mean over directions, and the single index and the reflectance follow from the mean electronic permittivity. The principal indices are listed lowest first, and the birefringence is their spread.", "Tensors have x along a and y in the plane of a and b, and a Born tensor is that of the atom at its site's listed position, with a row for each direction of the field. An element's sites are numbered in the structure's order.", "The structure's stability wasn't tested in HSE06.", "The remaining notes are on the crystal's structure and ground state.", "The gap in r²SCAN is typically 20 to 30% too narrow, by our tests."], "structure": {"cell": {"a": 10.598, "b": 4.053, "c": 10.655, "beta": 90.39}, "sites": [["Zr", "2a", 0, 0, 0], ["Zr", "2a", 0.0025, 0, 0.3707], ["Zr", "2a", 0.0472, 0, 0.6823], ["Zr", "2a", 0.665, 0, 0.1903], ["Zr", "2a", 0.7147, 0, 0.4939], ["Zr", "2a", 0.7172, 0, 0.8711], ["O", "2a", 0.5504, 0, 0.0058], ["O", "2a", 0.6103, 0, 0.6866], ["O", "2a", 0.8093, 0, 0.0461], ["O", "2a", 0.8124, 0, 0.3188], ["O", "2a", 0.8975, 0, 0.8156], ["O", "2a", 0.9018, 0, 0.5502], ["N", "2a", 0.0934, 0, 0.1784], ["N", "2a", 0.153, 0, 0.8607], ["N", "2a", 0.1578, 0, 0.5159], ["N", "2a", 0.5596, 0, 0.3595]], "relaxed_in": "r²SCAN", "starting_structure": "a calculated one from the Materials Project"}, "values": {"electronic_permittivity": 5.02, "refractive_index": 2.24, "principal_refractive_indices": [2.129, 2.243, 2.346], "birefringence": 0.217, "reflectance_below_the_gap": 0.147, "electronic_polarisability_Å3_per_formula_unit": 15.6, "electronic_permittivity_tensor": [[4.54, 0, 0.04], [0, 5.51, 0], [0.04, 0, 5.03]], "born_charges_e": [{"site": "Zr1", "mean": 5.15, "tensor": [[5.22, 0, 0.37], [0, 4.68, 0], [0.23, 0, 5.54]]}, {"site": "Zr2", "mean": 4.95, "tensor": [[4.79, 0, -0.18], [0, 5.62, 0], [-0.06, 0, 4.46]]}, {"site": "Zr3", "mean": 5.32, "tensor": [[4.43, 0, -0.05], [0, 4.35, 0], [-0.13, 0, 7.17]]}, {"site": "Zr4", "mean": 4.89, "tensor": [[3.92, 0, -0.21], [0, 5.28, 0], [-0.45, 0, 5.47]]}, {"site": "Zr5", "mean": 4.94, "tensor": [[5.06, 0, 0.08], [0, 5.66, 0], [0.5, 0, 4.11]]}, {"site": "Zr6", "mean": 5.09, "tensor": [[5.15, 0, 0.33], [0, 5.69, 0], [0.24, 0, 4.43]]}, {"site": "O1", "mean": -2.76, "tensor": [[-1.83, 0, 0.02], [0, -4.06, 0], [0.09, 0, -2.41]]}, {"site": "O2", "mean": -2.73, "tensor": [[-1.41, 0, -0.13], [0, -3.79, 0], [-0.1, 0, -2.98]]}, {"site": "O3", "mean": -2.73, "tensor": [[-3.98, 0, 0.36], [0, -1.06, 0], [0.58, 0, -3.13]]}, {"site": "O4", "mean": -2.54, "tensor": [[-4.17, 0, -0.54], [0, -0.84, 0], [-0.63, 0, -2.62]]}, {"site": "O5", "mean": -2.78, "tensor": [[-4.24, 0, 0.54], [0, -0.96, 0], [0.87, 0, -3.14]]}, {"site": "O6", "mean": -2.78, "tensor": [[-4.25, 0, -0.62], [0, -1.02, 0], [-1.0, 0, -3.08]]}, {"site": "N1", "mean": -3.43, "tensor": [[-1.73, 0, -0.27], [0, -4.62, 0], [-0.35, 0, -3.94]]}, {"site": "N2", "mean": -3.55, "tensor": [[-2.41, 0, -0.08], [0, -4.79, 0], [0.11, 0, -3.43]]}, {"site": "N3", "mean": -3.53, "tensor": [[-2.27, 0, 0.29], [0, -4.98, 0], [0.19, 0, -3.33]]}, {"site": "N4", "mean": -3.51, "tensor": [[-2.29, 0, 0.09], [0, -5.15, 0], [-0.06, 0, -3.1]]}]}, "ground_state": {"method": "r²SCAN", "program": "dft", "energy_above_hull_meV_per_atom": 3, "magnetic_order": "none"}, "notes_on_the_results": {"notes": ["The field's k-mesh was a little too coarse. So the response is corrected by two thirds of the change that r²SCAN shows from that mesh to a converged one, since HSE06's electronic permittivity changed by about that share in our tests. Uncorrected, its mean is 4.93."]}, "run_times": {"this_property": ["HSE06 single point (16 atoms, 12 k-points): 23 s on 16 vCPUs (Intel Xeon).", "HSE06 DFPT permittivity and Born charges with their ground state (16 atoms, 12 k-points): 4.6 min on 16 vCPUs (AMD EPYC).", "r²SCAN DFPT permittivity and Born charges with their ground state (16 atoms, 12 k-points): 2.2 min on 4 vCPUs (Intel Xeon).", "r²SCAN DFPT permittivity and Born charges with their ground state (16 atoms, 48 k-points, 256-point k-mesh for the field's response in a reduced basis): 3.5 min on 16 vCPUs (AMD EPYC).", "Together these used 2.4 vCPU-hours."]}}